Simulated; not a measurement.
{"formula": "La2Zn", "space_group": "I4/mmm", "property": "Bader charges", "method": {"name": "r²SCAN, with Bader's analysis of the density", "program": "our DFT code", "known_error": "In our tests on over 100 crystals, our DFT code's and VASP's mean charges of an element differed by 0.01 e in the median, and by about 0.3 e at most, in perchlorates, where our DFT code's match a calculation with all the electrons."}, "notes": ["A Bader charge is not an oxidation state: in a salt it's usually smaller, and in an alloy it also counts how the atoms share the space.", "Our own script averages the atoms' charges, and gives any maximum of the density on a bond between two like atoms of a non-metal or metalloid to those atoms.", "Electrons between the atoms, as in an electride, count as an atom's unless the density has a maximum there.", "The remaining notes are on the crystal's structure and ground state.", "r²SCAN can give a metal moments that are too large, or that the real one lacks, and can choose the wrong order."], "caution": "The crystal's structure or ground state is in some doubt; see the notes after the results.", "values": {"mean_charges_e": {"La": 0.66, "Zn": -1.31}, "mean_basin_volumes_Å3": {"La": 31.0, "Zn": 29.0}}, "structure": {"cell": {"a": 3.835, "c": 12.378}, "sites": [["La", "4e", 0, 0, 0.3584], ["Zn", "2a", 0, 0, 0]], "relaxed_in": "r²SCAN", "starting_structure": "a calculated one from the Alexandria database"}, "ground_state": {"method": "r²SCAN", "program": "our DFT code", "energy_above_hull_meV_per_atom": 0, "magnetic_order": "ferromagnetic", "kind_of_order_is_decided_in_this_method": false}, "notes_on_the_results": {"notes": ["The remaining notes are on the crystal's structure and ground state.", "Learned potentials relaxed some other structures of this formula and put them higher, and DFT didn't calculate them, so one may still be lower."]}, "run_times": {"this_property": ["Our DFT code, r²SCAN single point with Bader charges (3 atoms, 2,304 k-points, spin-polarised): 64 s on 4 vCPUs (AMD EPYC)."]}}